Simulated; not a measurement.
{"formula": "Tb2Ru2O7", "space_group": "Fd-3m", "property": "Bader charges", "method": {"name": "r²SCAN, with Bader's analysis of the density", "program": "our DFT code", "known_error": "In our tests on ten compounds of lanthanides with 4f in the core, our DFT code's charge on the lanthanide was 0.03 to 0.08 e higher than VASP's, and no other element's differed by more."}, "notes": ["Sites are numbered by element in the order of the structure's list, and are given only where an element's atoms differ by 0.05 e or more.", "A Bader charge is not an oxidation state: in a salt it's usually smaller, and in an alloy it also counts how the atoms share the space.", "Our own script averages the atoms' charges, and gives any maximum of the density on a bond between two like atoms of a non-metal or metalloid to those atoms.", "The remaining notes are on the crystal's structure and ground state.", "Tb is calculated as trivalent, with its 4f electrons held in the core, so their moment and levels are left out. Its PAW file is pslibrary's, regenerated with an added f projector that was set by agreement with VASP.", "Tb's filled 4f level can really lie above the anions' bands, and narrow the gap greatly.", "r²SCAN can choose the wrong magnetic order, or give one to a crystal that really has none."], "caution": "The crystal's structure or ground state is in some doubt; see the notes after the results.", "structure": {"origin_choice": 2, "cell": {"a": 10.173}, "sites": [["Tb", "16c", 0, 0, 0], ["Ru", "16d", 0.5, 0.5, 0.5], ["O", "8a", 0.125, 0.125, 0.125], ["O", "48f", 0.4143, 0.125, 0.125]], "relaxed_in": "r²SCAN", "starting_structure": "a calculated one from the Materials Project"}, "values": {"mean_charges_e": {"Tb": 2.22, "Ru": 1.9, "O": -1.18}, "charges_of_unlike_sites_e": {"O1": -1.42, "O2": -1.14}, "mean_basin_volumes_Å3": {"Tb": 13.3, "Ru": 11.1, "O": 11.8}}, "ground_state": {"method": "r²SCAN", "program": "our DFT code", "energy_above_hull_meV_per_atom": 0, "magnetic_order_without_4f_moments": "antiferromagnetic", "kind_of_order_is_decided_in_this_method": false}, "notes_on_the_results": {"notes": ["The remaining notes are on the crystal's structure and ground state.", "The magnetic order is undecided, since the states that were compared may fill their orbitals differently.", "In its magnetic order, a distortion shifts atoms by up to 0.02 Å, which is averaged out in the structure that is given.", "Without a U, the gap in r²SCAN of a compound with moments on an open d shell can be several times too narrow.", "The ground state leaves out spin–orbit coupling, which is strong on Ru, and can change or remove the moments, and with them the order and any gap."]}, "run_times": {"this_property": ["Our DFT code, r²SCAN single point with Bader charges (44 atoms, 72 k-points, spin-polarised): 1.7 min on 16 vCPUs (AMD EPYC)."]}}